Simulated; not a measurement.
{"step": "Al(C2H5)3* → Al(C2H5)2* + C2H5*", "covered_by": "(EtCp)*, 4 in the cell, or 2.5 a nm²", "abbreviations": {"EtCp": "ethylcyclopentadienyl, C7H9"}, "face": "RuAl(100)", "about": "Part of a network of reactions for the thermal atomic layer deposition of RuAl on itself. The slab was cut from the crystal at rev-vdW-DF2's lattice (a = 2.993 Å), and is 8.8 Å thick, with its lowest 57% of atoms held and Al outermost. In rev-vdW-DF2 it had the lowest surface energy of 8 endings of 5 low-index faces that aren't polar, each in its smallest cell, at chemical potentials midway between those of the film's equilibria with its two neighbouring solids. In rev-vdW-DF2's tests of this slab with Cl, CO and an adatom, a finer k-mesh than the energies' moved an energy of adsorption by up to 0.02 eV (0.9%), a wider cell (where the site was the same) by 0.02 eV (0.9%), and more held layers by 0.02 eV (1.2%), where the percentages are of those energies' mean size.", "method": "Plane-wave PAW DFT in our DFT code. rev-vdW-DF2 made the structures and vibrations, from starts that learned potentials proposed, and r²SCAN+rVV10, optB88-vdW and RPBE are single points on those structures. optB88-vdW is close kin to rev-vdW-DF2, so their agreement shows little. RPBE has no dispersion, so it binds large fragments too weakly, to the slab and to each other. A star marks what is adsorbed. Energies are electronic, with no zero-point energy unless they say so. PET-MAD ran with D3 dispersion. The slab is Al72Ru54, with its lowest 72 atoms held, in a cell of 1.61 nm² by 30 Å, with a dipole correction. Its k-mesh is 2×2 shifted for structures and 3×3 for energies, which are extrapolated from a Gaussian smearing of 0.2 eV. Each energy had a search for lower electronic states. rev-vdW-DF2's also tested for a magnet, and the other methods have spin only where it found one. In a bond or a structure the slab's atoms are marked (s) and the layer's (l), and z is from the slab's highest atom under the layer alone. Atoms count as bonded within 1.22 times the sum of their covalent radii plus 0.1 Å, and hollows of different stacking aren't told apart. Wavenumbers are with the slab held still, so by the reduced mass the stretch of a bond to one of its atoms is too low, by up to about half where that atom is much the lighter. The layer is held still too, so the stretch of a heavy atom's bond to one of its light atoms can be several times too low. The layer's copies are spectators, and whatever the equation names is added to them. Every structure has that same count, which stay whole on the slab but are arranged anew, and its energy is taken against the layer alone, as its own search arranged it, which needn't be the lowest way. What is added can squeeze the spectators into the rest of a small cell, which can cost more than on a wide face at this coverage. Only a metal atom that is added, bare or in a complex, may bond to spectators, and not if one of its ligands is their like. Any other bond to one counts as another species, and so as another step. Whether such a layer would form, or last at a process's temperature, isn't tested here. Each reactant and product is at its lowest found, in a cell of its own with the whole layer. But Al(C2H5)3* was sought by landing the free molecule, so a lower form may lie behind a barrier. A path may pass through such a form, and the values still count from the given one.", "the_layer_alone_in_rev-vdW-DF2": {"copies_by_their_bonds": {"C to 1 Al": 4}}, "search": "The learned potential PET-MAD began 18 scans and 40 guesses with the bonds half made, tried tops in 80 further arrangements of the spectators, and refined the lowest. Another search began from a low pose of Al(C2H5)3* that DFT had relaxed, and DFT also tried pulling that apart. DFT tried only the lowest few paths, and a lower one may exist. Moves between sites, of the spectators too, are taken to be faster than the step.", "known_errors": ["Against 15 barriers of small molecules on Ru, Rh, Ir and NiAl, derived from measurements (three are those of functionals that match molecular beams, one of them RPBE), the mean absolute error was 0.41 eV (46% of the mean size) in rev-vdW-DF2, 0.50 (55%) in r²SCAN+rVV10, 0.35 (39%) in optB88-vdW and 0.16 (18%) in RPBE. On average rev-vdW-DF2 put the 7 from the gas 0.56 eV (77%) too low, the 5 splittings on the surface 0.29 eV (31%) too low and the 3 recombinations 0.28 eV (22%) too high. In rev-vdW-DF2, 29 differences between them of over 0.2 eV (0.87 on average) were 58% off, and 86% had the right sign. So rev-vdW-DF2 missed our pass mark (0.2 eV and 25%, with differences under 50% off and 85% right in sign). RPBE met it. Trends between faces are barely tested. No measured case had a halogen, a precursor or a large ligand, or was on Mo or a silicide.", "In all 26 whole reactions that were checked against tabulated enthalpies (of metal halides, carbonyls and RuO₄), all four methods put the way from the gaseous precursor to the film too far uphill, by a mean 1.6 to 1.9 eV a molecule (47% to 57% of the mean size). Their spread doesn't show this error, and how it's shared among the steps is unknown.", "That check is of clean faces. Among spectators only two values were checked, water's binding among O on Ru and CO's barrier to burning among O on Rh (with 0.44 of a layer, against the measured 0.5), and the mean absolute error was 0.18 eV (20% of the mean size) in rev-vdW-DF2, 0.33 (37%) in r²SCAN+rVV10, 0.18 (21%) in optB88-vdW and 0.27 (30%) in RPBE. These are too few for a pass.", "A lower arrangement may exist. A fragment that is no step's reactant has seldom had such a start.", "Of 161 random states and tops on covered faces, a search twice as long from another seed found one lower by over 0.1 eV for 29 (18%), by 1.12 eV at most, and only a higher one for 25. It found one for 1 of the 2 that had none.", "In 14 random cases with no spin in the narrower cells, VASP's r²SCAN+rVV10 gave the saddles' heights over their two ends within 0.008 eV of this program's on average (1.0% of their mean size), and 0.04 eV at worst."], "outcome": "On the lowest proposed path DFT found no saddle, and its products relaxed straight back to the reactants. The path may rise further, so the barrier is a lower bound for it. The top is no stationary point: DFT relaxed it with its reacting coordinates held where PET-MAD's path was highest, and with springs on any other bond within the adsorbate that was about to part.", "top_above_the_reactants_eV": {"covered": {"rev-vdW-DF2": 0.99, "r²SCAN+rVV10": 1.34, "optB88-vdW": 0.94, "RPBE": 1.51, "range": "0.57 eV, 48% of their mean size (0.40 eV without RPBE)"}, "clean": {"rev-vdW-DF2": 0.79, "r²SCAN+rVV10": 0.95, "optB88-vdW": 0.74, "RPBE": 0.7}}, "top_above_the_free_molecule_eV": {"covered": {"rev-vdW-DF2": 0.21, "r²SCAN+rVV10": 0.46, "optB88-vdW": -0.06, "RPBE": 2.04, "range": "2.10 eV, 303% of their mean size (0.52 eV without RPBE)", "signs": "differ"}, "clean": {"rev-vdW-DF2": -0.9, "r²SCAN+rVV10": -0.94, "optB88-vdW": -0.95, "RPBE": 0.4}}, "rates": {"about": "By transition-state theory, at kT/h over the highest in free energy of the top and the two sides, with no tunnelling, diffusion or count of equivalent paths. Where two fragments meet, a constant is per site, and is to be multiplied by both coverages. The adsorbate's atoms vibrate harmonically on a rigid slab, with imaginary modes and those under 50 cm⁻¹ raised to that, which understates the entropy of what is loosely bound. They leave out the layer's own vibrations and the entropy of its arrangements. The products apart have no energy here, so no rise to them is counted.", "°C": [200, 300, 400], "forward": {"rev-vdW-DF2_zero_point_change_to_the_top_eV": 0.0, "rev-vdW-DF2_prefactor_over_the_top_at_300_°C_per_s": "1.0e+11", "log10_rate_constant_per_s": {"rev-vdW-DF2": [0.5, 2.3, 3.6], "r²SCAN+rVV10": [-3.3, -0.8, 1.0], "optB88-vdW": [1.0, 2.7, 4.0], "RPBE": [-5.0, -2.2, -0.3], "range": [6.0, 4.9, 4.3], "range_without_RPBE": [4.3, 3.5, 3.0]}}, "from_the_gas": {"about": "Of an ideal gas that is trapped at every collision, and then either leaves or takes this step, on 15 sites a nm². It assumes a free way to where the path begins, which may be a ready hole in the layer, so the real chance may be orders of magnitude lower.", "collisions_per_site_and_s_at_10_Pa": [7600.0, 6900.0, 6300.0], "log10_chance_per_collision_if_the_way_in_is_free": {"rev-vdW-DF2": [-10.0, -9.4, -9.0], "r²SCAN+rVV10": [-12.7, -11.6, -10.9], "optB88-vdW": [-7.1, -7.0, -6.9], "RPBE": [-29.5, -25.5, -22.7], "range": [22.4, 18.5, 15.8], "range_without_RPBE": [5.6, 4.6, 4.0]}}}, "in_rev-vdW-DF2": {"apart": {"Al(C2H5)3*": "it lies clear of the slab; Al to a spectator's C"}, "along_the_path": {"before": {"eV_against_the_top_on_the_structures_mesh": -0.07, "parting_Al1–C2_Å": 2.49, "bonded": "C to 1 Al; Al to a spectator's C"}, "top": {"eV_against_the_top_on_the_structures_mesh": 0.0, "parting_Al1–C2_Å": 3.11, "bonded": "C to 1 Al; Al to a spectator's C"}}, "at_the_top": {"bonds_to_the_slab_Å": {"C2–Al(s)": [2.06]}, "own_bonds_Å": {"C2–C5": 1.52, "Al1–C9": 1.98, "C9–C12": 1.54, "Al1–C16": 1.97, "C16–C19": 1.54}, "bader_charge_e": -0.04, "bader_charges_e": {"Al1": 2.19, "C2": -0.58, "C5": 0.02, "C9": -0.67, "C12": 0.04, "C16": -0.68, "C19": 0.04}, "work_function_eV": {"the_layer_alone": 3.54, "with_it": 3.4}, "wavenumbers_cm-1": "37 55 62 84 100 116 118 127 143 152 176 181 201 212 243 250 279 386 423 512 545 601 604 643 861 890 897 912 937 944 986 993 1004 1083 1179 1183 1193 1214 1218 1344 1364 1370 1372 1389 1389 1407 1435 1441 1451 1456 1459 2799 2881 2896 2910 2926 2928 2929 2932 2945 2947 2978 2981 2991 2994 3000", "to_the_nearest_spectators_Å": ["Al1–C(l) 2.09", "H7–H(l) 2.09", "H7–H(l) 2.20"], "structure_Å": "Al1 0.00 0.00 4.55; C2 -1.73 0.89 2.12; H3 -0.72 0.77 2.56; H4 -2.34 0.02 2.45; C5 -2.32 2.19 2.64; H6 -2.56 2.20 3.72; H7 -3.29 2.43 2.13; H8 -1.65 3.04 2.43; C9 0.01 1.78 5.41; H10 0.06 2.54 4.60; H11 0.97 1.89 5.95; C12 -1.14 2.10 6.37; H13 -1.16 1.42 7.23; H14 -1.07 3.13 6.77; H15 -2.13 2.02 5.89; C16 -1.05 -1.58 5.08; H17 -0.36 -2.44 5.15; H18 -1.72 -1.83 4.23; C19 -1.88 -1.46 6.37; H20 -2.42 -2.39 6.59; H21 -1.25 -1.23 7.24; H22 -2.63 -0.65 6.30; Al(s) -1.43 0.77 0.09; C(l) 1.40 -0.16 3.01; H(l) -4.78 0.96 2.17; H(l) -3.61 4.57 2.52"}}, "notes": ["Al(C2H5)3* is bound differently on the clean face (Al to 4 Al and 1 Ru; C to 1 Al (×2)), so the two faces' values are of unlike states.", "Some of the clean face's values are from a cell of another width.", "The two faces' tops are bound in unlike ways, so their difference includes a change of path.", "In RPBE the reactant lies above the free molecule at this structure, so barriers and rates from that state mean little there."], "doubts": ["The barrier to getting through the layer from the gas has no estimate here, and may be what limits this step."], "run_times": ["a search for a fragment's layers with the learned potential PET-MAD (302 atoms): 15,722 s on 16 vCPUs (Intel Xeon).", "anneals by molecular dynamics, and relaxations with a learned potential, and not DFT (190 atoms): 72 s on one shared H100.", "relaxations with a learned potential, and not DFT (190 atoms): 4 s on one shared H100.", "rev-vdW-DF2 relaxation of a slab in our DFT code, 5 runs (190 atoms): 536 to 1,588 s each on 16 vCPUs (AMD EPYC, Intel Xeon).", "rev-vdW-DF2 single point on a slab in our DFT code, with a search for lower electronic states, 2 runs (190 atoms): 155 to 1,295 s each on 16 vCPUs (Intel Xeon).", "a search for a fragment's poses with the learned potential PET-MAD (148 atoms): 2,093 s on 16 vCPUs (AMD EPYC).", "a search for a step's saddles with the learned potential PET-MAD, 3 runs (148 to 212 atoms): 2,459 to 9,087 s each on 16 vCPUs (AMD EPYC, Intel Xeon).", "a search for a fragment's poses among spectators with the learned potential PET-MAD (212 atoms): 4,620 s on 16 vCPUs (AMD EPYC).", "rev-vdW-DF2 search for a saddle and its ends in our DFT code, with the learned potential PET-MAD choosing the steps, 3 runs (212 atoms): 4,399 to 8,619 s each on 16 vCPUs (Intel Xeon).", "r²SCAN+rVV10 single point on a slab in our DFT code, with a search for lower electronic states (190 atoms): 278 s on 16 vCPUs (AMD EPYC).", "optB88-vdW single point on a slab in our DFT code, with a search for lower electronic states (190 atoms): 149 s on 16 vCPUs (AMD EPYC).", "RPBE single point on a slab in our DFT code, with a search for lower electronic states (190 atoms): 164 s on 16 vCPUs (AMD EPYC).", "rev-vdW-DF2 single point on a slab in our DFT code, with a search for lower electronic states (212 atoms): 244 s on 32 vCPUs (AMD EPYC).", "r²SCAN+rVV10 single point on a slab in our DFT code, with a search for lower electronic states (212 atoms): 189 s on 32 vCPUs (AMD EPYC).", "optB88-vdW single point on a slab in our DFT code, with a search for lower electronic states (212 atoms): 151 s on 32 vCPUs (Intel Xeon).", "RPBE single point on a slab in our DFT code, with a search for lower electronic states (212 atoms): 47 s on 32 vCPUs (AMD EPYC).", "rev-vdW-DF2 force constants of an adsorbate by finite differences in our DFT code, 4 runs (212 atoms): 1,012 to 2,609 s each on 16 vCPUs (AMD EPYC, Intel Xeon)."]}